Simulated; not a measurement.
{"formula": "KSmMgCl6", "space_group": "P-31c", "property": "effective masses", "method": {"name": "r²SCAN+rVV10 without spin–orbit coupling or phonons, as the bare bands' conductivity masses, averaged over each edge's carriers at 300 K", "program": "Our DFT code and BoltzTraP2 26.3.1"}, "notes": ["A carrier's mass is the harmonic mean over directions.", "The distance to the next band is the least at one k-point, among the states within 0.1 eV of the edge.", "Real 4f levels, which are left out, can lie within the gap, and then take the place of a band edge.", "Coordinates of k are in the reciprocal axes of the conventional cell.", "The remaining notes are on the crystal's structure and ground state.", "Sm is calculated as trivalent, with its 4f electrons held in the core, so their moment and levels are left out. Its PAW file is pslibrary's, regenerated with an added f projector that was set by agreement with VASP.", "Sm's empty 4f level may really lie below the conduction band, and narrow the gap.", "The gap in r²SCAN+rVV10 is usually too narrow, unless a real 4f level lies inside it."], "caution": "Some of these results are doubtful; see the notes after them.", "structure": {"cell": {"a": 6.791, "c": 13.041}, "sites": [["K", "2b", 0, 0, 0], ["Sm", "2c", "1/3", "2/3", 0.25], ["Mg", "2d", "2/3", "1/3", 0.25], ["Cl", "12i", 0.0212, 0.3804, 0.6373]], "relaxed_in": "r²SCAN+rVV10", "starting_structure": "a calculated one from the Alexandria database"}, "values": {"electron_mass_mₑ": 2.8, "electron_masses_by_direction_mₑ": {"in the ab plane": 2.1, "along c": 7.9}, "electron_density_of_states_mass_mₑ": 4.2, "effective_density_of_conduction_states_at_300_K_per_cm3": 2.2e+20, "conduction_bottom_at": "Γ", "distance_to_the_next_conduction_band_eV": 0.0, "hole_mass_mₑ": 7.8, "hole_masses_by_direction_mₑ": {"in the ab plane": 16, "along c": 3.9}, "hole_density_of_states_mass_mₑ": 15, "effective_density_of_valence_states_at_300_K_per_cm3": 1.4e+21, "valence_top_at": "near k = (0.33, 0, 0)", "distance_to_the_next_valence_band_eV": 0.0}, "ground_state": {"method": "r²SCAN+rVV10", "program": "our DFT code", "energy_above_hull_meV_per_atom": 48, "magnetic_order_without_4f_moments": "none"}, "notes_on_the_results": {"on_the_method": {"known_error": "We have no test on bands as narrow as its holes', whose masses depend strongly on the functional, and whose real carriers often hop as small polarons."}}, "run_times": {"this_property": ["Our DFT code, r²SCAN+rVV10 single point with band energies, 5 runs (18 atoms, 32 k-points): from 9 s (bands at 17 k-points) to 58 s (bands at 320 k-points) on 16 vCPUs, summing to 2.1 min.", "BoltzTraP2, band interpolation and Boltzmann transport (18 atoms, 19 bands, 139 irreducible k-points): 6 s on 4 vCPUs (AMD EPYC).", "Together these used 35 vCPU-minutes."]}}